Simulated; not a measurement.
{"formula": "Sc2PdZn3", "space_group": "Fmmm", "property": "optical response and colour of a metal", "method": {"name": "r²SCAN", "program": "dft", "known_error": "In our tests on 21 metals, its reflectance near 633 nm missed the measured one by 4 percentage points in the median, but by 19 to 28 in copper, TiN and AuAl₂, and in an earlier test by 38 in VN."}, "notes": ["The spectrum is that of independent particles, without local fields or spin–orbit coupling. The free electrons' damping isn't calculated, but taken as 0.1 eV. The transitions between bands are smeared by 0.1 eV, and their lifetimes, which would smooth peaks and dips, are left out.", "A reflectance is a flat surface's at normal incidence, and the colour is that of its mirror reflection in daylight. They and ε are means over polarisations. The film is free-standing and has that mean ε, and the sunlight is AM1.5G. The sphere is far smaller than the wavelength, and a value for a range is a mean over photon energy.", "The lowest plasmon is taken as the first energy at which ε₁ rises through zero with an ε₂ under 2, or under 5 if that zero is sharp. The strongest peak of energy loss can lie far higher."], "values": {"unscreened_plasma_energy_of_free_electrons_eV": 4.26, "least_unscreened_plasma_energy_over_polarisations_eV": 3.5, "polarisation_of_plasmon_and_onset": "along a", "lowest_plasmon_eV": 7.18, "interband_onset_eV": null, "reflectance_percent": {"450 nm": 49, "550 nm": 51, "633 nm": 62, "650 nm": 65}, "permittivity_at_633_nm": {"ε1": -8.7, "ε2": 11}, "interband_ε2": {"0.5 eV": 88, "0.75 eV": 58, "1 eV": 37, "1.25 eV": 23, "1.5 eV": 22, "2 eV": 11, "3 eV": 8.3, "5 eV": 9.1}, "plasmonic_quality_−ε1/ε2_at_633_nm": 0.77, "colour_CIELAB": {"L*": 78, "a*": 5, "b*": 4, "C*": 7}, "sunlight_absorbed_by_an_opaque_piece_percent": 36, "daylight_through_a_10_nm_film_percent": 37, "width_of_hyperbolic_range_eV": 0.0, "absorption_of_a_small_sphere_in_water_um2_per_um3": {"400 to 700 nm": 24, "700 to 1350 nm": 5.1}, "mean_interband_ε2_from_800_to_2500_nm": 41}, "structure": {"cell": {"a": 6.14, "b": 8.766, "c": 15.125}, "sites": [["Sc", "8f", 0.25, 0.25, 0.25], ["Sc", "8g", 0.2462, 0, 0], ["Pd", "8i", 0, 0, 0.1662], ["Zn", "8i", 0, 0, 0.3354], ["Zn", "16m", 0, 0.2465, 0.4177]], "relaxed_in": "r²SCAN", "starting_structure": "a calculated one from the Alexandria database"}, "ground_state": {"method": "r²SCAN", "program": "dft", "energy_above_hull_meV_per_atom": 41, "magnetic_order": "none"}, "notes_on_the_results": {"notes": ["The free electrons' plasma energy is 4.26 eV (5.2 along a, 3.9 along b and 3.5 along c). The plasmon is given for light polarised along a, where the crystal conducts best. With the transitions between bands, the lowest plasmon lies at 7.18 eV, where that polarisation's ε₁ rises through zero and ε₂, with the free electrons' part, is 2.5. With such a loss a zero counts only if its width is under a fifth of its energy, and this one's width is 0.81 eV. By axis, the lowest plasmons are: 7.18 eV along a, none under 8 eV (a zero at 2.49 eV is too damped) along b and none under 8 eV (a zero at 3.01 eV is too damped) along c.", "Up to 8 eV, the mean ε₂ of the transitions between bands has a local peak of 9.7 at 4.8 eV. For light polarised along a, the ε₂ of the transitions between bands is already over 1 at 0.3 eV, the lowest energy that is looked at, so no onset is given. A clear window, in which it stays under 1 just above the plasmon, is looked for only where the plasmon lies under 5 eV.", "At 633 nm, by axis, ε is −15 + 15i along a, −5.0 + 9.8i along b and −6.5 + 9.6i along c. Depending on the polarisation, it reflects 72% along a, 55% along b and 59% along c, a contrast of 17 points.", "The absorption of a small sphere of it in water has no strong, clear peak between 0.5 and 5 eV, but rises to 58 μm² per μm³ by 5 eV. The sphere's plasmon needs ε₁ near −3.5 and a small ε₂.", "From 2.50 eV to 4.89 eV, ε₁ is negative for one polarisation and positive for another, and that is the widest of several such stretches. But to count as hyperbolic it has to be larger in size than ε₂ in both, and no such range is 0.05 eV wide. Within that stretch it comes nearest at 4.20 eV, where ε is −1.3 + 7.6i along a, 2.4 + 8.4i along b and 1.3 + 8.5i along c."]}, "run_times": {"this_property": ["r²SCAN single point with independent-particle optics (12 atoms, 300 k-points, 150-point k-mesh for the optics, 171 bands, k·p interpolation between the k-points): 2.5 min on 4 vCPUs (AMD EPYC)."]}}